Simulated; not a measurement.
{"material": "amorphous Al₅₀Si₅₀ oxynitride with 9% N", "family": "silicate glasses and oxynitrides", "design": {"base": "Si", "second": "Al", "second_percent": 50, "third": null, "third_percent": 0, "fourth": null, "fourth_percent": 0, "nitrogen": 9}, "nominal_atomic_percent": {"Al": 18.69, "N": 5.64, "O": 56.98, "Si": 18.69}, "method": "One cell of this glass, which learned potentials quenched from the melt and DFT then relaxed. One cell's values scatter about the glass's. Springs kept the hot anions from pairing. So fast a quench leaves more disorder than a real glass has, and the composition may really crystallise or unmix. VASP then calculated the cells in r²SCAN+rVV10 at one k-point, without spin. A cell counts as relaxed if no force is over 0.15 eV/Å. A learned potential proposes how the ions follow a strain or a field, and directions in which it slides are pinned. That can leave one cell's modulus a fifth too high. The moduli are Voigt's averages, an upper bound. Neighbours are counted within 1.32 times the cation's usual distance to its three nearest anions, and their means are over the cations. The mean bond length averages each kind of bond's median. The formation energy is from the elements' crystals and molecules, whose runs had their own cutoff and k-meshes, with no correction. The electrons' responses are plain r²SCAN's. The spectrum is of independent electrons on a finer mesh, with the empty bands raised by HSE06's shift. Tauc's line is fitted where α is 30,000 to 200,000 per cm, and no gap is given where it ends well below the cells' lowest transitions. The index is at 633 nm, from ε∞ in a finite field, with that spectrum's dispersion.", "check_against_measurements": {"summary": "Against measurements on dense films and bulk glasses of oxides and oxynitrides, this method's mean error, and its root-mean-square error in a change, were: density 1% low and 5% (45 cases); Young's modulus 18% low and 21% (29 cases); index 1% high and 3% (34 cases); dielectric constant κ 3% low and 37% (76 cases); Tauc gap 13% low and 23% (31 cases, and 1 with no value). Over amorphous materials of all sorts, they were 1% high and 2% for 50 bond lengths, and 1% high and 13% for 53 coordination numbers. No formation energy or thermal conductivity was compared.", "properties": {"density": {"bar": "met", "least_change_taken_as_resolved": "12%"}, "Young's modulus": {"bar": "missed, with an error in a change of 21% (23% among films), against a bar of 11% and 64% for predicting no change", "least_change_taken_as_resolved": "26%"}, "refractive index": {"bar": "missed, with an error in a change of 4.1% among films, against a bar of 3.5% and 19% for predicting no change", "least_change_taken_as_resolved": "7%"}, "dielectric constant κ": {"bar": "missed, with an error in a change of 37% (45% among films), against a bar of 15% and 90% for predicting no change", "least_change_taken_as_resolved": "45%"}, "Tauc gap": {"bar": "missed, with an error in a change of 23%, against a bar of 9% and 39% for predicting no change", "least_change_taken_as_resolved": "26%"}, "mean bond length": {"bar": "missed, with an error in a change of 2.7% among films, against a bar of 2% and 22% for predicting no change", "least_change_taken_as_resolved": "4%"}, "mean coordination number": {"bar": "missed, with an error in a change of 13% (15% among films), against a bar of 10% and 69% for predicting no change", "least_change_taken_as_resolved": "17%"}}}, "atoms_in_the_cell": {"Al": 18, "N": 6, "O": 56, "Si": 19}, "density_g_per_cm3": 2.685, "youngs_modulus_gpa": 125.047, "mean_coordination": 4.297, "mean_bond_length_angstrom": 1.734, "formation_energy_ev_per_atom": -2.829, "static_dielectric_constant": 5.96, "refractive_index": 1.606, "tauc_gap_ev": 6.029, "bulk_modulus_gpa": 95.596, "shear_modulus_gpa": 48.771, "electronic_dielectric_constant": 2.542, "hse06_gap_between_levels_at_gamma_ev": 5.079, "failures": [], "structure_from_the_learned_potential": {"cubic_cell_side_angstrom": 10.751, "positions_angstrom": {"Al": [[2.692, 1.605, 7.066], [6.737, 0.921, 8.057], [8.352, 5.083, 5.371], [1.745, 3.315, 2.386], [1.863, 2.471, 10.431], [9.805, 9.875, 6.731], [5.795, 9.73, 1.721], [7.701, 2.657, 10.573], [0.972, 10.401, 8.697], [4.767, 6.797, 2.323], [3.373, 9.273, 7.284], [9.917, 1.677, 9.078], [1.487, 8.536, 5.03], [10.479, 4.614, 3.644], [8.832, 5.834, 10.116], [4.503, 3.541, 9.431], [2.426, 6.27, 3.628], [7.839, 1.309, 5.698]], "N": [[9.287, 6.848, 5.698], [7.65, 2.441, 1.693], [9.657, 0.649, 2.522], [10.429, 4.516, 5.573], [0.593, 6.067, 7.846], [6.454, 2.107, 6.677]], "O": [[10.594, 3.24, 2.533], [5.064, 9.397, 7.433], [5.731, 4.357, 8.109], [7.782, 4.363, 9.763], [8.063, 4.382, 6.938], [7.029, 10.495, 2.653], [3.369, 1.131, 5.57], [2.574, 8.059, 3.585], [3.572, 2.067, 10.235], [2.166, 4.055, 0.834], [6.749, 8.58, 0.851], [0.573, 9.158, 6.356], [7.271, 10.511, 6.669], [3.538, 10.549, 3.373], [8.066, 1.594, 9.103], [4.633, 4.085, 5.658], [3.104, 9.123, 5.541], [8.511, 4.274, 3.754], [10.225, 6.294, 3.255], [5.469, 9.349, 4.821], [6.695, 5.637, 5.079], [8.615, 6.763, 0.721], [0.893, 1.231, 9.558], [9.325, 2.13, 6.063], [6.34, 6.256, 1.957], [10.346, 5.079, 10.101], [5.488, 0.453, 9.128], [10.539, 8.827, 3.825], [0.847, 8.736, 9.246], [5.873, 3.865, 3.361], [2.515, 10.739, 7.882], [3.228, 6.274, 1.656], [1.558, 4.784, 3.39], [1.774, 3.769, 9.167], [6.925, 7.885, 6.426], [1.353, 6.719, 5.236], [1.237, 2.401, 6.548], [10.253, 3.371, 8.145], [9.618, 2.249, 0.104], [5.867, 2.633, 10.346], [2.718, 2.321, 3.355], [1.11, 0.275, 4.167], [2.84, 7.754, 7.935], [1.929, 6.447, 10.118], [7.557, 1.843, 4.02], [8.125, 7.856, 3.114], [3.977, 2.734, 7.791], [10.176, 0.277, 7.98], [4.796, 8.532, 2.64], [4.163, 5.014, 10.233], [4.954, 0.264, 0.935], [4.269, 5.978, 3.907], [9.04, 8.68, 7.757], [7.963, 6.38, 8.417], [1.203, 1.803, 1.24], [9.249, 10.574, 5.109]], "Si": [[8.312, 7.475, 7.09], [3.966, 9.133, 4.045], [10.537, 3.044, 6.484], [1.558, 7.348, 8.789], [0.464, 4.625, 8.844], [7.949, 0.992, 2.59], [4.965, 1.196, 10.428], [6.13, 9.292, 6.284], [10.345, 10.535, 3.876], [7.467, 7.385, 1.638], [5.399, 4.933, 4.513], [0.179, 6.055, 6.177], [2.849, 5.46, 0.276], [9.469, 7.515, 3.912], [7.307, 4.794, 8.238], [7.352, 3.301, 3.121], [5.258, 3.196, 6.84], [10.359, 1.933, 1.554], [2.694, 0.949, 4.133]]}}, "structure_relaxed_by_dft": {"cubic_cell_side_angstrom": 10.733, "positions_angstrom": {"Al": [[2.683, 1.608, 7.064], [6.722, 0.906, 8.047], [8.341, 5.075, 5.35], [1.745, 3.311, 2.379], [1.861, 2.471, 10.413], [9.786, 9.859, 6.723], [5.786, 9.711, 1.718], [7.693, 2.652, 10.556], [0.964, 10.393, 8.696], [4.763, 6.78, 2.315], [3.356, 9.264, 7.269], [9.896, 1.678, 9.061], [1.481, 8.527, 5.01], [10.463, 4.606, 3.628], [8.826, 5.823, 10.096], [4.503, 3.544, 9.419], [2.424, 6.263, 3.611], [7.826, 1.291, 5.684]], "N": [[9.269, 6.848, 5.685], [7.635, 2.434, 1.686], [9.65, 0.641, 2.517], [10.413, 4.514, 5.558], [0.581, 6.065, 7.837], [6.435, 2.078, 6.656]], "O": [[10.578, 3.232, 2.527], [5.046, 9.382, 7.428], [5.732, 4.33, 8.104], [7.785, 4.348, 9.75], [8.049, 4.369, 6.91], [7.025, 10.468, 2.645], [3.382, 1.136, 5.576], [2.568, 8.053, 3.571], [3.568, 2.077, 10.225], [2.154, 4.051, 0.825], [6.74, 8.575, 0.827], [0.567, 9.138, 6.34], [7.268, 10.477, 6.662], [3.551, 10.544, 3.368], [8.049, 1.593, 9.085], [4.625, 4.085, 5.662], [3.094, 9.116, 5.529], [8.496, 4.262, 3.739], [10.192, 6.281, 3.246], [5.467, 9.312, 4.815], [6.691, 5.636, 5.058], [8.618, 6.761, 0.719], [0.887, 1.234, 9.552], [9.303, 2.128, 6.037], [6.336, 6.242, 1.939], [10.337, 5.058, 10.102], [5.472, 0.446, 9.121], [10.527, 8.811, 3.816], [0.834, 8.735, 9.252], [5.846, 3.855, 3.356], [2.504, 10.728, 7.873], [3.216, 6.263, 1.661], [1.553, 4.783, 3.375], [1.776, 3.763, 9.143], [6.899, 7.853, 6.446], [1.352, 6.711, 5.222], [1.23, 2.39, 6.531], [10.228, 3.367, 8.127], [9.605, 2.238, 0.104], [5.863, 2.631, 10.327], [2.723, 2.336, 3.364], [1.123, 0.275, 4.166], [2.817, 7.752, 7.918], [1.923, 6.445, 10.104], [7.543, 1.836, 4.011], [8.105, 7.86, 3.103], [3.964, 2.727, 7.786], [10.157, 0.282, 7.963], [4.791, 8.513, 2.63], [4.164, 5.019, 10.222], [4.947, 0.27, 0.95], [4.263, 5.975, 3.901], [9.031, 8.662, 7.754], [7.969, 6.356, 8.408], [1.218, 1.798, 1.245], [9.232, 10.553, 5.1]], "Si": [[8.3, 7.458, 7.087], [3.963, 9.117, 4.037], [10.513, 3.04, 6.464], [1.537, 7.345, 8.778], [0.46, 4.618, 8.829], [7.94, 0.987, 2.584], [4.954, 1.199, 10.421], [6.119, 9.267, 6.284], [10.337, 10.519, 3.87], [7.458, 7.381, 1.624], [5.385, 4.929, 4.512], [0.177, 6.054, 6.164], [2.839, 5.457, 0.274], [9.445, 7.506, 3.907], [7.307, 4.772, 8.222], [7.329, 3.291, 3.112], [5.247, 3.175, 6.832], [10.351, 1.918, 1.55], [2.706, 0.958, 4.135]]}}, "run_times": ["melt and quench on the learned potential PET-MAD-S 1.6 (with VASP's single points, to correct its pressure), 6 runs (99 to 104 atoms): 5,525 to 5,750 s each on 4 vCPUs (AMD EPYC).", "r²SCAN+rVV10 relaxation in VASP, 6 runs (99 to 104 atoms): 172 to 559 s each on 16 vCPUs (AMD EPYC, Intel Xeon).", "r²SCAN response to a field in VASP, 4 runs (99 atoms): 807 to 1,143 s each on 16 vCPUs (AMD EPYC, Intel Xeon).", "r²SCAN+rVV10 force constants in VASP, 4 runs (99 atoms): 374 to 587 s each on 16 vCPUs (AMD EPYC, Intel Xeon).", "r²SCAN+rVV10 elastic constants in VASP, 5 runs (99 to 104 atoms): 671 to 891 s each on 16 vCPUs (AMD EPYC).", "HSE06 levels in VASP, 4 runs (99 atoms): 100 to 137 s each on 16 vCPUs (AMD EPYC, Intel Xeon).", "r²SCAN optical spectrum in VASP, 4 runs (99 atoms): 288 to 510 s each on 16 vCPUs (AMD EPYC, Intel Xeon).", "r²SCAN+rVV10 elastic constants in VASP, with no result: 556 s on 16 vCPUs (Intel Xeon).", "r²SCAN response to a field in VASP (again, by damped steps, as the Born charges had missed their sum rule) (99 atoms): 2,735 s on 16 vCPUs (AMD EPYC)."]}